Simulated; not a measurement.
{"formula": "Mg2Al2S5", "space_group": "P-3m1", "property": "point defect", "of": {"defect": "Si on Al's site"}, "method": {"name": "HSE06 supercell at one k-point, with the atoms held where r²SCAN+rVV10 left them after a search in PBEsol, and corrected for its size", "program": "VASP 6.6.1, with our DFT code for the band gap and the permittivities, and pydefect 0.10.1 for the correction"}, "notes": ["Charges from +1 to −1 were calculated, in a supercell of 63 atoms whose images lie 9.7 Å apart. There, at one mean-value k-point, away from Γ, VASP relaxed twelve defect structures with PBEsol, and then, with r²SCAN+rVV10, the best at each charge that the defect held. A relaxation stops, often at its first step in the second functional, once it is predicted to gain under 4 meV more in the first or 8 meV in the second, and that gain is counted. One that runs out of steps may have up to 50 meV left. The size correction (after Kumagai and Oba) uses a static permittivity of 6.6 to 9.6 by axis.", "Only the nearest neighbours are listed, so longer bonds may be left out.", "The remaining notes are on the crystal's structure and ground state.", "The gap in r²SCAN+rVV10 is typically 20 to 30% too narrow, by our tests."], "caution": "Some of these results are doubtful; see the notes after them.", "structure": {"cell": {"a": 3.683, "c": 15.205}, "sites": [["Mg", "2d", "1/3", "2/3", 0.0992], ["Al", "2d", "1/3", "2/3", 0.6692], ["S", "1a", 0, 0, 0], ["S", "2d", "1/3", "2/3", 0.3934], ["S", "2d", "1/3", "2/3", 0.811]], "relaxed_in": "r²SCAN+rVV10", "starting_structure": "a calculated one, made by putting other elements into a structure from the Materials Project or the Crystallography Open Database and relaxing it with the learned potential PET-OMat"}, "values": {"host_band_gap_eV": 2.94, "stable_charges": [1, -1], "transition_levels": [{"charges": "+1/-1", "above_valence_band_eV": 1.8, "below_conduction_band_eV": 1.14}]}, "ground_state": {"method": "r²SCAN+rVV10", "program": "our DFT code", "energy_above_hull_meV_per_atom": 29, "magnetic_order": "none"}, "notes_on_the_results": {"notes": ["VASP then ran HSE06 on three of the defect's structures and on the perfect cell, with the atoms held. Those are the states that were stable in r²SCAN or might become so, and the hybrid hasn't tested any other charge. The valence-band top is the perfect cell's highest level, moved by r²SCAN's step from its k-point to the true top, and the gap of 2.9 eV is HSE06's by our DFT code.", "As the Fermi level rises through the gap, the defect's charge goes from +1 to −1. (+1/−1) lies 1.80 eV above the valence-band top and 1.14 eV below the conduction-band bottom. It takes more than one electron at once (negative U), and there the charge 0 lies 0.25 eV higher.", "Counting from the valence-band top, the study from r²SCAN+rVV10's energies, in the same gap, has (+1/−1) at 1.81 eV.", "At a charge of +1, it has 4 S at 2.03 to 2.22 Å, where Al had 4 S at 2.16 to 2.33 Å. At a charge of −1, it has 3 S at 2.08 to 2.36 Å, where Al had 4 S at 2.16 to 2.33 Å (of which 1 S is now 3.75 Å away), and lies 1.3 Å off the site.", "HSE06 often makes so wide a gap too narrow, by a few tenths of an eV or, in the widest, by over 2 eV, so levels may lie further from one edge or both than is given, and one just inside the true gap may be missed."], "on_the_method": {"known_error": "Twenty donors' levels were 0.13 eV from measured ones on average, but the eight deeper than 0.1 eV were 0.3 off and the worst 1.2."}}, "run_times": {"this_property": ["Our DFT code, r²SCAN single point, 2 runs (9 atoms): 6 s (300 k-points) and 8 s (72 k-points) on 4 vCPUs (AMD EPYC).", "Our DFT code, r²SCAN single point with band energies, 2 runs (9 atoms, 72 k-points): 7 s (bands at 26 k-points) and 11 s (bands at 74 k-points) on 4 vCPUs (AMD EPYC).", "Our DFT code, HSE06 single point with band energies (9 atoms, 72 k-points, bands at 1 k-point): 22 s on 16 vCPUs (AMD EPYC).", "Our DFT code, r²SCAN single point with band energies (9 atoms, 144 k-points, bands at 4 k-points): 6 s on 4 vCPUs (Intel Xeon 6975P-C).", "Our DFT code, r²SCAN DFPT Γ-point phonons, permittivity and Born charges with their ground state (9 atoms, 144 k-points, further k-points of its own for the field's response): 74 s on 4 vCPUs (Intel Xeon 6975P-C).", "pydefect, finite-size charge corrections, 13 runs: 2 to 3 s each on 4 vCPUs (AMD EPYC), summing to 29 s.", "Its runs, timed or not, include those on the perfect crystal, and the semilocal search for the defect's structures."]}}